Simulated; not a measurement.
{"formula": "Sc6Cu2Sn", "space_group": "Immm", "property": "a calculation that gave no result", "of": {"calculation": "magnetocrystalline anisotropy", "settings": {"functional": "r2SCAN", "self-consistent": false}}, "method": {"name": "magnetocrystalline anisotropy, for the crystal as relaxed in r²SCAN", "program": "dft"}, "caution": "The crystal's structure or ground state is in some doubt; see the notes after the results.", "structure": {"cell": {"a": 8.864, "b": 9.052, "c": 9.535}, "sites": [["Sc", "8l", 0, 0.2902, 0.2339], ["Sc", "8m", 0.2008, 0, 0.1808], ["Sc", "8n", 0.287, 0.3129, 0], ["Cu", "4g", 0, 0.1432, 0], ["Cu", "4i", 0, 0, 0.3758], ["Sn", "2b", 0, 0.5, 0.5], ["Sn", "2d", 0.5, 0, 0.5]], "relaxed_in": "r²SCAN", "starting_structure": "a calculated one from the Alexandria database"}, "ground_state": {"method": "r²SCAN", "program": "dft", "energy_above_hull_meV_per_atom": 48, "magnetic_order": "ferromagnetic", "kind_of_order_is_decided_in_this_method": false}, "notes_on_the_results": {"notes": ["The anisotropy is not settled, since the spins' response to spin–orbit coupling could not be solved.", "The remaining notes are on the crystal's structure and ground state.", "The magnetic order is undecided, since the lowest states are too close to rank with confidence. DFT often gives a metal weak moments that the real one lacks, so this one's may not be real."]}, "run_times": {"this_calculation": ["r²SCAN single point with force-theorem magnetic anisotropy, stopped by an error (18 atoms, 108 k-points, spin-polarised): 2.9 min on 16 vCPUs (Intel Xeon)."]}}